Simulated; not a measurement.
{"formula": "RbMgCoCl5", "space_group": "C2/c", "property": "refractive index and optical absorption", "method": {"name": "r²SCAN+U+rVV10 by independent particles, moved to HSE06's gap, without excitons, local fields, phonons or spin–orbit coupling", "program": "dft", "known_error": "We have no test on magnets, and in our tests on 54 other crystals with direct gaps over 1.2 eV, it missed the refractive index measured below the gap by 3% on average."}, "notes": ["In a magnet one shift for all transitions is crude, and those within an ion's own shell, which colour many such crystals, are missing.", "The onsets share the error of HSE06's gap. In our tests on 44 magnetic insulators of 3d metals, HSE06 missed the measured gap, mostly an edge of absorption, by 0.7 eV on average, and was usually too wide.", "The remaining notes are on the crystal's structure and ground state.", "In our tests on five chlorides and bromides, the gap in r²SCAN with a U was up to 1.5 eV too narrow.", "r²SCAN+U+rVV10 can choose the wrong magnetic order, or give one to a crystal that really has none."], "structure": {"cell": {"a": 8.58, "b": 11.482, "c": 9.053, "beta": 111.41}, "sites": [["Rb", "4e", 0, 0.3457, 0.25], ["Mg", "4a", 0, 0, 0], ["Co", "4e", 0, 0.6883, 0.25], ["Cl", "4e", 0, 0.0676, 0.25], ["Cl", "8f", 0.1094, 0.2002, 0.6039], ["Cl", "8f", 0.1931, 0.4235, 0.9401]], "relaxed_in": "r²SCAN+U+rVV10 (U = 2.3 eV on Co)", "starting_structure": "a calculated one from the Alexandria database"}, "values": {"refractive_index_at_long_wavelengths": 1.67, "electronic_permittivity": 2.8, "refractive_index_at_589_nm": 1.7, "refractive_index_at_589_nm_by_polarisation": {"at 11° from a": 1.68, "along b": 1.7, "at 32° from c": 1.71}, "birefringence_at_long_wavelengths": 0.022, "birefringence_at_589_nm": 0.025, "abbe_number": 43, "onset_of_direct_absorption_at_1_per_μm_eV": 4.81, "onset_above_band_gap_eV": 0.02, "onset_of_direct_absorption_at_10_per_μm_eV": 4.87, "direct_absorption_at_589_nm_per_μm": 0, "efficiency_of_an_ideal_solar_cell_0.5_μm_thick_by_direct_absorption_percent": 0.0}, "ground_state": {"method": "r²SCAN+U+rVV10", "program": "dft", "energy_above_hull_meV_per_atom": 44, "magnetic_order": "antiferromagnetic"}, "notes_on_the_results": {"notes": ["Every transition is moved up by 1.04 eV, which makes the least direct gap 4.81 eV, as in HSE06. That is also its band gap, to within 0.02 eV.", "The transition across r²SCAN+U+rVV10's least direct gap is weak: its Kane energy 2|p|²/m is 0.06 eV, as a mean over polarisations. That is summed over the 4 transitions within about 0.03 eV of the lowest. No transition at that point up to 3.0 eV higher has a mean Kane energy of 1 eV. But absorption is strong just above that gap, so the transition across the least direct gap doesn't describe the edge.", "The polarisations' onsets lie close together: their spread, from where one reaches 1 per μm to where all do, is 0.06 eV.", "Up to 12 eV, the mean ε₂, smoothed by 0.1 eV, has peaks of 0.50 at 4.9 eV, 0.66 at 5.7 eV and 1.6 at 8.3 eV."]}, "run_times": {"this_property": ["HSE06 single point with band energies (32 atoms, 8 k-points, bands at 5 k-points, spin-polarised): 37 s on 32 vCPUs (AMD EPYC).", "r²SCAN+U+rVV10 single point with independent-particle optics (32 atoms, 48 k-points, 24-point k-mesh for the optics, 311 bands, k·p interpolation between the k-points, spin-polarised): 87 s on 16 vCPUs (AMD EPYC).", "r²SCAN+U+rVV10 single point with independent-particle optics (32 atoms, 48 k-points, 1 k-point for the optics, 94 empty bands, spin-polarised): 57 s on 16 vCPUs (AMD EPYC).", "Together these used 58 vCPU-minutes."]}}